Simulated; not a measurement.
{"formula": "PdSb2S4", "space_group": "P2_1/c", "property": "refractive index and optical absorption", "method": {"name": "r²SCAN+rVV10 by independent particles, moved to HSE06's gap, without excitons, local fields, phonons or spin–orbit coupling", "program": "dft", "known_error": "In our tests on 54 crystals with direct gaps over 1.2 eV, it missed the refractive index measured below the gap by 3% on average, while Abbe numbers were about a quarter too high, and absorption near the edge was often only half the measured."}, "notes": ["Local fields would lower the index and the absorption most for light polarised perpendicular to its layers. In our tests on four layered semiconductors, that index less the one within the layers was 0.2 to 0.6 too high, so a large birefringence may be half the real one, and a small one many times too small or of the wrong sign. If p, d or f levels of Sb form a band edge, spin–orbit coupling mixes them, which can brighten a weak or forbidden transition, though not one that parity forbids, and can shrink the spread between polarisations.", "The onsets share the error of HSE06's gap. In our tests on nine compounds of Pd, Pt or Ir without moments, none an oxide, fluoride or chloride, HSE06 missed the measured gap by 0.3 eV on average, either way.", "Coordinates of k are in the reciprocal axes of the conventional cell.", "The remaining notes are on the crystal's structure and ground state.", "Without spin–orbit coupling, a narrow gap in r²SCAN+rVV10 of a compound of Sb, Te, Hg or Tl can be too wide as well as too narrow."], "caution": "Some of these results are doubtful; see the notes after them.", "values": {"refractive_index_at_long_wavelengths": 3.2, "electronic_permittivity": 10.2, "refractive_index_at_589_nm": 3.93, "refractive_index_at_589_nm_by_polarisation": {"at 5° from a": 3.47, "nearly perpendicular to the ab plane": 3.92, "along b": 4.34}, "birefringence_at_long_wavelengths": 0.417, "birefringence_at_589_nm": 0.873, "abbe_number": null, "onset_of_direct_absorption_at_1_per_μm_eV": 1.69, "onset_above_band_gap_eV": 0.29, "onset_of_direct_absorption_at_10_per_μm_eV": 2.22, "direct_absorption_at_589_nm_per_μm": 4.5, "efficiency_of_an_ideal_solar_cell_0.5_μm_thick_by_direct_absorption_percent": 22.4}, "structure": {"cell": {"a": 4.37, "b": 11.988, "c": 6.247, "beta": 97.14}, "sites": [["Pd", "2a", 0, 0, 0], ["Sb", "4e", 0.1462, 0.1499, 0.518], ["S", "4e", 0.1664, 0.6662, 0.6746], ["S", "4e", 0.2692, 0.5474, 0.2133]], "relaxed_in": "r²SCAN+rVV10", "starting_structure": "a guess, made by putting other elements into another crystal's structure, and relaxing or resizing it with learned potentials"}, "ground_state": {"method": "r²SCAN+rVV10", "program": "dft", "energy_above_hull_meV_per_atom": 0, "magnetic_order": "none"}, "notes_on_the_results": {"notes": ["Every transition is moved up by 0.61 eV, which makes the least direct gap 1.64 eV, as in HSE06. The band gap in HSE06 is 1.41 eV, and without phonons nothing is absorbed between the two.", "The transition across r²SCAN+rVV10's least direct gap, at a point near k = (0.35, 0.02, 0.29), is weak: its Kane energy 2|p|²/m is 0.33 eV, as a mean over polarisations. The first transition at that point whose mean Kane energy is 1 eV or more lies 1.45 eV higher.", "Some polarisation reaches 1 per μm at 1.64 eV, and at 2.03 eV all of them do, a spread of 0.39 eV. The first polarisation lies along a and the last along c, 84° apart.", "Up to 9 eV, the mean ε₂, smoothed, has a peak of 16 at 3.8 eV.", "Light of 589 nm lies above the direct gap, so the index there is the real part of a complex one, which we haven't tested and which can change fast with the wavelength. The mean index rises by 0.0377 from 656 to 486 nm, for an Abbe number of 77.9, which doesn't count, since the crystal absorbs at or near those wavelengths.", "Sunlight (AM1.5G) offers 32.6 mA/cm² above the band gap of 1.41 eV, of which a film 500 nm thick on a mirror, with no reflection at its front, absorbs 22.2 by direct transitions. With only the radiative loss of a perfect absorber with that gap, a film's efficiency would be 22.4%.", "The remaining notes are on the crystal's structure and ground state.", "The crystal's relaxation began in space group P-1 with 14 atoms in the primitive cell, and ended within 0.03 Å of the higher symmetry of space group P2_1/c."]}, "run_times": {"this_property": ["HSE06 single point with band energies (14 atoms, 48 k-points, bands at 2 k-points): 28 s on 32 vCPUs (AMD EPYC).", "r²SCAN+rVV10 single point with independent-particle optics, 2 runs (14 atoms, 112 k-points): 21 s (1 k-point for the optics, 31 empty bands) and 5.8 min (71 empty bands) on 16 vCPUs (AMD EPYC).", "Together these used 1.9 vCPU-hours."]}}